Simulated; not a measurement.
{"step": "Ti(CH3)* + H* → Ti* + CH4*", "face": "TiN(100)", "about": "Part of a network of reactions for the thermal atomic layer deposition of TiN on itself. The slab was cut from the crystal at rev-vdW-DF2's lattice (a = 4.230 Å), and is 6.4 Å thick, with its lowest 50% of atoms held and N and Ti outermost. In rev-vdW-DF2 it had the lowest surface energy of 6 endings with the film's own formula, of 6 low-index faces that aren't polar, each in its smallest cell. In rev-vdW-DF2's tests of this slab with Cl, CO and an adatom, a finer k-mesh than the energies' moved an energy of adsorption by up to 0.03 eV (1.4%), a wider cell (where the site was the same) by 0.010 eV (0.5%), and more held layers by 0.12 eV (6.2%), where the percentages are of those energies' mean size. Its low work function can bring the program's warning of density in the vacuum, but 7.5 Å more vacuum moved the energies of NH₃, NH₂ and Br by under 0.001 eV (0.1% of their binding). Vibrations are taken on a rigid slab, so by the reduced mass the stretch of a bond to one of its N, other than H's, can be a quarter or more too low.", "method": "Plane-wave PAW DFT in our DFT code. rev-vdW-DF2 made the structures and vibrations, from starts that learned potentials proposed, and r²SCAN+rVV10, optB88-vdW and RPBE are single points on those structures. optB88-vdW is close kin to rev-vdW-DF2, so their agreement shows little, and RPBE has no dispersion, so it binds large fragments too weakly. A star marks what is adsorbed. Each fragment is alone in its cell on a clean face, where a film that grows is crowded and rough. Energies are electronic, with no zero-point energy unless they say so. The slab is Ti48N48, with its lowest 48 atoms held, in a cell of 1.07 nm² by 25 Å, with a dipole correction. Its k-mesh is 2×2 shifted for structures and 3×3 for energies, which are extrapolated from a Gaussian smearing of 0.2 eV. Each energy had a search for lower electronic states. rev-vdW-DF2's also tested for a magnet, and the other methods have spin only where it found one. Wavenumbers are with the slab held still, so by the reduced mass the stretch of a bond to one of its atoms is too low, by up to about half where that atom is much the lighter. Reactants and products are each at their lowest found, and apart, from runs that aren't among those timed here. Atoms count as bonded within 1.22 times the sum of their covalent radii plus 0.1 Å, and hollows of different stacking aren't told apart.", "search": "The learned potential PET-MAD began 18 scans and 40 guesses with the bonds half made, and refined the lowest, which it also tried at 24 other places. Another learned potential climbed from 32 copies of the lowest tops. DFT tried 1 of the lowest paths, and a lower one may exist. Moves between sites and conformers are taken to be faster than the step. One calculator jumped between all these structures, which is the likely cause of any warning on its trajectory's energy.", "known_errors": ["Against 15 barriers of small molecules on Ru, Rh, Ir and NiAl, derived from measurements (three are those of functionals that match molecular beams, one of them RPBE), the mean absolute error was 0.41 eV (46% of the mean size) in rev-vdW-DF2, 0.50 (55%) in r²SCAN+rVV10, 0.35 (39%) in optB88-vdW and 0.16 (18%) in RPBE. On average rev-vdW-DF2 put the 7 from the gas 0.56 eV (77%) too low, the 5 splittings on the surface 0.29 eV (31%) too low and the 3 recombinations 0.28 eV (22%) too high. In rev-vdW-DF2, 29 differences between them of over 0.2 eV (0.87 on average) were 58% off, and 86% had the right sign. So rev-vdW-DF2 missed our pass mark (0.2 eV and 25%, with differences under 50% off and 85% right in sign). RPBE met it. Trends between faces are barely tested. No measured case had a halogen, a precursor or a large ligand, or was on Mo or a silicide.", "In all 26 whole reactions that were checked against tabulated enthalpies (of metal halides, carbonyls and RuO₄), all four methods put the way from the gaseous precursor to the film too far uphill, by a mean 1.6 to 1.9 eV a molecule (47% to 57% of the mean size). Their spread doesn't show this error, and how it's shared among the steps is unknown.", "A random 162 steps were searched again on PET-MAD alone, about three times as hard and from another seed. In rev-vdW-DF2 its top was over 0.1 eV lower (about 14% of a typical barrier) in 24, and that much higher in 11. Only 10 of the lower ones were converged saddles that lead to the products, and those were at most 0.5 eV lower.", "As a test of the program alone, VASP made r²SCAN+rVV10 single points on the same structures for 1099 steps of smaller fragments without spin. Its barriers differed from our DFT code's by a mean 0.004 eV (0.6% of their mean size), and by at most 0.03."], "outcome": "The top is a saddle that was converged on DFT's forces, with a negative curvature along its mode. DFT relaxations from its two sides gave the structures before and after it. Those could stop at 0.05 eV/Å, so either may be a shelf and no true minimum. It's the highest point of a path of several stages, not all of which DFT followed.", "top_above_the_reactants_eV": {"rev-vdW-DF2": 0.21, "r²SCAN+rVV10": 0.46, "optB88-vdW": 0.29, "RPBE": 0.07, "range": "0.39 eV, 151% of their mean size (0.25 eV without RPBE)"}, "reaction_energy_eV": {"rev-vdW-DF2": -0.13, "r²SCAN+rVV10": 0.29, "optB88-vdW": -0.06, "RPBE": -0.23, "range": "0.52 eV, 293% of their mean size (0.42 eV without RPBE)", "signs": "differ"}, "rates": {"about": "By transition-state theory, at kT/h over the highest in free energy of the top and the two sides, with no tunnelling, diffusion or count of equivalent paths. Where two fragments meet, a constant is per site, and is to be multiplied by both coverages. The adsorbate's atoms vibrate harmonically on a rigid slab, with imaginary modes and those under 50 cm⁻¹ raised to that, which understates the entropy of what is loosely bound.", "°C": [200, 300, 400], "forward": {"rev-vdW-DF2_zero_point_change_to_the_top_eV": 0.02, "rev-vdW-DF2_prefactor_over_the_top_at_300_°C_per_s": "2.8e+13", "log10_rate_constant_per_s": {"rev-vdW-DF2": [11.0, 11.4, 11.8], "r²SCAN+rVV10": [8.3, 9.2, 9.9], "optB88-vdW": [10.1, 10.7, 11.1], "RPBE": [12.5, 12.7, 12.8], "range": [4.2, 3.5, 2.9], "range_without_RPBE": [2.7, 2.2, 1.9]}}, "backward": {"rev-vdW-DF2_zero_point_change_to_the_top_eV": -0.16, "rev-vdW-DF2_prefactor_over_the_top_at_300_°C_per_s": "6.3e+11", "log10_rate_constant_per_s": {"rev-vdW-DF2": [9.9, 10.3, 10.5], "r²SCAN+rVV10": [11.7, 11.7, 11.8], "optB88-vdW": [9.7, 10.1, 10.4], "RPBE": [10.3, 10.6, 10.8], "range": [2.0, 1.6, 1.4], "range_without_RPBE": [2.0, 1.6, 1.4]}}}, "in_rev-vdW-DF2": {"apart": {"Ti(CH3)*": "Ti to 1 N and 4 Ti; C to 1 Ti", "H*": "H to 1 Ti", "Ti*": "Ti to 2 N and 2 Ti", "CH4*": "no bond to the slab"}, "along_the_path": {"before": {"eV_against_the_top_on_the_structures_mesh": -1.55, "parting_Ti1–C2_Å": 2.09, "forming_C2–H6_Å": 3.92, "bonded": "Ti to 1 N and 4 Ti; C to 1 Ti; H to 1 Ti"}, "top": {"eV_against_the_top_on_the_structures_mesh": 0.0, "parting_Ti1–C2_Å": 2.12, "forming_C2–H6_Å": 1.49, "bonded": "Ti to 1 N and 4 Ti"}, "after": {"eV_against_the_top_on_the_structures_mesh": -0.36, "parting_Ti1–C2_Å": 2.34, "forming_C2–H6_Å": 1.12, "bonded": "Ti to 1 N and 4 Ti"}}, "at_the_top": {"bonds_to_the_slab_Å": {"Ti1–N(s)": [1.92], "Ti1–Ti(s)": [2.75, 2.96, 2.96, 3.18]}, "own_bonds_Å": {"Ti1–C2": 2.12, "C2–H3": 1.12, "C2–H4": 1.09, "C2–H5": 1.12, "Ti1–H6": 1.77}, "bader_charge_e": 0.35, "bader_charges_e": {"Ti1": 0.83, "C2": -0.32, "H3": -0.02, "H4": 0.05, "H5": -0.02, "H6": -0.18}, "work_function_eV": {"clean": 3.17, "with_it": 3.1}, "d_band_centre_of_the_bonded_atoms_when_clean_eV": 0.79, "largest_move_of_a_slab_atom_Å": 0.12, "wavenumbers_cm-1": "1018i 57 79 98 158 184 278 393 449 749 892 1087 1366 1404 1666 2768 2860 3096", "structure_Å": "Ti1 0.00 0.00 1.88; C2 0.28 -1.21 3.59; H3 -0.76 -0.90 3.85; H4 0.53 -2.14 4.11; H5 1.01 -0.41 3.87; H6 0.38 -1.71 2.19; Ti(s) -2.21 -0.14 -0.09; Ti(s) 0.38 -1.89 -0.08; Ti(s) -0.48 2.43 -0.13; Ti(s) 2.09 0.73 -0.09; N(s) -0.05 0.27 -0.02"}}, "notes_on_the_results": {"doubts": ["The minimum just before the top, with the reactants side by side, lies 1.38 eV below them apart, so the barrier from there is that much higher."]}, "run_times": ["a search for a fragment's poses with the learned potential PET-MAD (101 atoms): 218 s on 16 vCPUs (Intel Xeon).", "a search for a step's saddles with the learned potential PET-MAD (102 atoms): 2,838 s on 16 vCPUs (Intel Xeon).", "rev-vdW-DF2 search for a saddle and its ends in our DFT code, with the learned potential PET-MAD choosing the steps (102 atoms): 858 s on 16 vCPUs (AMD EPYC).", "rev-vdW-DF2 relaxation of a slab in our DFT code (96 atoms): 72 s on 16 vCPUs (Intel Xeon).", "rev-vdW-DF2 single point on a slab in our DFT code, with a search for lower electronic states, 3 runs (96 to 102 atoms): 53 to 896 s each on 16 vCPUs (AMD EPYC, Intel Xeon).", "r²SCAN+rVV10 single point on a slab in our DFT code, with a search for lower electronic states, 2 runs (96 to 102 atoms): 141 to 352 s each on 16 vCPUs (AMD EPYC, Intel Xeon).", "optB88-vdW single point on a slab in our DFT code, with a search for lower electronic states, 2 runs (96 to 102 atoms): 53 to 205 s each on 16 vCPUs (AMD EPYC, Intel Xeon).", "RPBE single point on a slab in our DFT code, with a search for lower electronic states, 2 runs (96 to 102 atoms): 125 to 151 s each on 16 vCPUs (Intel Xeon).", "searches for saddles and their ends with a learned potential, and not DFT (102 atoms): 20 s on one shared H100.", "rev-vdW-DF2 force constants of an adsorbate by finite differences in our DFT code (102 atoms): 821 s on 16 vCPUs (Intel Xeon)."]}